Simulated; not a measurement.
{"formula": "MnRh4AuGa2", "space_group": "P4/mmm", "property": "electric field gradients and quadrupole couplings", "method": {"name": "r²SCAN", "program": "dft", "known_error": "These runs use the DFT code's usual PAW data, as the ground state did."}, "notes": ["The gradients are for atoms at rest. Vzz is the tensor's principal value of largest size. A coupling is the size of eQVzz/h, for the isotope's tabulated quadrupole moment Q (Stone, IAEA, INDC(NDS)-0833, 2021). A site's number counts its element's sites in the structure's order.", "Spin–orbit coupling is left out, which can move the gradients at and beside Au. In our tests it moved some heavy elements' by next to nothing, and Bi's in Bi₂Se₃ by over half.", "The gradients are those of the magnetic state, whose order, uneven filling of the orbitals or slight distortion can give a site a gradient or an asymmetry that the structure's symmetry forbids. Where it makes a site's atoms differ, the largest is given. An NQR line leaves out the hyperfine field of that order, which would split it.", "The remaining notes are on the crystal's structure and ground state.", "r²SCAN can give a metal moments that are too large, or that the real one lacks, and can choose the wrong order."], "caution": "Some of these results are doubtful; see the notes after them.", "values": {"sites": {"Mn": {"Vzz_1e21_V_per_m2": -0.31, "asymmetry": 0.0, "isotope": "55Mn", "quadrupole_coupling_size_MHz": 2.51, "highest_NQR_line_MHz": 0.752}, "Rh": {"Vzz_1e21_V_per_m2": -2.33, "asymmetry": 0.51}, "Au": {"Vzz_1e21_V_per_m2": -2.18, "asymmetry": 0.0, "Vzz_axis": "along c", "isotope": "197Au", "quadrupole_coupling_size_MHz": 28.9, "highest_NQR_line_MHz": 14.4}, "Ga1": {"Vzz_1e21_V_per_m2": -1.43, "asymmetry": 0.0, "isotope": "69Ga", "quadrupole_coupling_size_MHz": 5.91, "highest_NQR_line_MHz": 2.96}, "Ga2": {"Vzz_1e21_V_per_m2": 1.55, "asymmetry": 0.0, "isotope": "69Ga", "quadrupole_coupling_size_MHz": 6.41, "highest_NQR_line_MHz": 3.2}}}, "structure": {"cell": {"a": 4.287, "c": 6.204}, "sites": [["Mn", "1a", 0, 0, 0], ["Rh", "4i", 0, 0.5, 0.2398], ["Au", "1d", 0.5, 0.5, 0.5], ["Ga", "1b", 0, 0, 0.5], ["Ga", "1c", 0.5, 0.5, 0]], "relaxed_in": "r²SCAN", "starting_structure": "a calculated one from the Open Quantum Materials Database"}, "ground_state": {"method": "r²SCAN", "program": "dft", "energy_above_hull_meV_per_atom": 102, "magnetic_order": "ferromagnetic", "kind_of_order_is_decided_in_this_method": false}, "notes_on_the_results": {"notes": ["By Löwdin's projections in the DFT code, Au's d orbitals hold 9.58 electrons, and dxy + dx²−y² − (dxz + dyz)/2 − dz² is −0.03, with z along the axis of Vzz. These counts move charge from anions to cations, so they compare only between sites with like neighbours, and to about 0.03 electron. A positive imbalance makes Vzz more positive, but uneven p orbitals, which aren't counted, often outweigh it.", "The gradient at Au is less sure than the known error says. Those of linear gold(I) were 11 to 38% too small, and those of square-planar gold(III) up to 1.9 mm/s off, most of all where the measured one is near zero.", "At Mn, Rh, Ga1 and Ga2, a coarser mesh of k-points may change the gradient by up to a quarter, or by 0.04 × 10²¹ V/m² where it is small.", "The remaining notes are on the crystal's structure and ground state.", "The magnetic order is undecided, since the lowest states are too close to rank with confidence."]}, "run_times": {"this_property": ["r²SCAN single point with electric field gradients (8 atoms, 3,528 k-points, spin-polarised): 56 s on 16 vCPUs (Intel Xeon).", "r²SCAN single point with electric field gradients on a coarser k-mesh as a check (8 atoms, 1,620 k-points, spin-polarised): 2.9 min on 4 vCPUs (Intel Xeon).", "r²SCAN single point (8 atoms, 768 k-points, spin-polarised): 81 s on 4 vCPUs (AMD EPYC).", "Together these used 32 vCPU-minutes."]}}